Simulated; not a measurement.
{"defect": "a dangling bond on Si, backed by three O", "passivant": "OH", "place": "3.1 Å into the amorphous SiO₂ from interface 1, Si(001) under SiO₂", "stack": "SiO₂ on Si(001)", "series": ["one dangling bond's passivants (at H139, a dangling bond on Si, backed by three O) in a stack of SiO₂ on Si(001), by the passivant", "OH on the dangling bonds in a stack of SiO₂ on Si(001)"], "model": "The clean cell has 258 atoms and is 12.2 × 12.2 Å in the plane. It repeats 18 Å of Si and 12 Å of amorphous SiO₂, with no vacuum. In the plane the Si has r²SCAN's lattice constant (a = 5.444 Å). The film is one small, fully bonded network of about 2.3 g/cm³, which stands in for the glass. The channel's atoms with one, two and three bonds to O number 2, 6 and 2 at interface 1, and 4, 5 and 2 at interface 2. The cell is one of 48 networks that were annealed by switching bonds under a model of springs, with six H atoms on chosen sorts of site. The learned potential PET-MAD relaxed the lowest, and r²SCAN chose among eight for a low energy, a clean gap, a small field in the channel and a usual density. The cell was aged until 47 anneals and pushes with PET-MAD proposed nothing that r²SCAN put 0.01 eV lower. r²SCAN then relaxed its atoms and its period. A real interface has many local structures, and this is only one.", "method": "Plane-wave PAW DFT in our DFT code, with waves that fade out about a cutoff of 510 eV and end at 561, the one k-point (¼, ¼, ¼) and 0.01 eV of Gaussian smearing. The meta-GGA r²SCAN and the screened hybrid HSE06 each relaxed all the atoms, at a fixed lattice. The learned potential PET-MAD, which knows no charge, relaxed 12 starts of the bare defect and 48 with the passivant, and proposed their forms. Rough neutral single points, and then the relaxed states' orbitals, suggested which charges could be stable with the Fermi level between about -1.6 and 2.7 eV on HSE06's scale below. No charge past ±4 was tried, nor past ±2 in a cell that differs from the clean one only by an O atom or an added H. r²SCAN relaxed the likeliest forms, and any that were built by rule, with the charge +1, 0 or −1 when bare and 0 with the passivant. In each charge that the passivated one held, it also relaxed any new form among the lowest two that another learned potential found from those forms and 32 or more distortions. For the passivated defect that search had two rounds, whose starts and forms are counted together, repeats included. The second had more and other distortions, and handed up to twice as many forms to r²SCAN. HSE06 relaxed the lowest of them, and further starts. Each charge's lowest state was then solved again with a free spin and a search for lower electronic states. A charge counts only if it stays at the defect, and its periodic images are removed by this study's own solution of Komsa and Pasquarello's model for layered dielectrics. The single points are only of the charges that HSE06 holds. So small a cell can't show a shallow level. A layer's band edges are calculated apart, in the same functional on a k-mesh, and lined up by the potential at its inner atoms. They are the bulk material's, and lack a thin layer's confinement, though a monolayer's are those of the lone sheet. A crystal's have r²SCAN's shift from spin–orbit coupling, which nothing else has, and a glass's lie in the tails of its bands. No energy has vibrations or temperature.", "known_errors": "Against 10 measured activation energies of H₂'s reaction with dangling bonds and of the H's loss, with zero-point terms, HSE06 was 0.35 eV off on average (16% of their size). That missed our marks, but beat predicting no change between like cases. The others' mean misses were: HISS 0.36 eV (17%), r²SCAN 0.39 eV (18%). At the Si and Ge of a channel, its barriers counted from H₂ in the gas were on average 0.33 eV too low (21%), and its energies to free an H atom 0.48 eV too high (18%). Some of the measured barriers count from H₂ dissolved in the oxide, which could move that first error by 0.1 eV (6%) either way. Those are all in Si, SiGe, SiC or SiO₂, and no other material's, passivant's or step's energy was checked. r²SCAN's anharmonic X–H stretches were on average 2.6% from 12 measured ones, some of them on free surfaces. That failed our check, as it did no better between like cases than predicting no change. Against 10 measured levels of dangling bonds at Si and SiC under SiO₂, HSE06 was 0.58 eV off on average (28% of the gap). That failed our check, as it did no better between like cases than predicting no change. On Si its +1/0 levels were on average 0.31 eV too low (28%), and its 0/−1 levels 0.13 eV too high (12%). On SiC those of a C adatom over a second-layer C, which may not be the measured centre, were 2.01 eV too high (62%). Against 46 measured levels of main-group defects in bulk crystals, placed in the middle of such stacks' channels, HSE06 gave a value for 43, and was 0.13 eV off on average (7% of the gap). That missed our marks, but beat predicting no change between like cases. Against 24 measured levels of transition metals placed likewise, HSE06 was 0.18 eV off on average (13% of the gap). That passed our check. Against 9 measured levels in insulators, which are less surely assigned, HSE06 gave a value for 7, and was 0.54 eV off on average (8% of the insulator's calculated gap), mostly too low. That missed our marks, but beat predicting no change between like cases. Against 36 measured valence offsets at insulators, HSE06 was 0.73 eV off on average (36% of their size), mostly too low. That missed our marks, but beat predicting no change between like cases. HSE06's isotropic hyperfine couplings were a median of 22% from 9 measured ones. That missed our marks, but beat predicting no change between like cases. This stack's HSE06 barrier for holes from Si into amorphous SiO₂, as a mean over its interfaces, is 0.74 eV (17%) under the median of 4 laboratories' measurements. This stack's HSE06 barrier for electrons from the valence edge of Si into amorphous SiO₂, as a mean over its interfaces, is 0.49 eV (12%) under the median of 2 laboratories' measurements. A 4×4 k-mesh moved r²SCAN's formation energies of seven defects by up to 0.03 eV (about 1%) in a stack on Si that is 12 Å wide, and a Si vacancy's by 0.18 eV (about 5%) in one of 11 Å. The search for forms had one round unless the method says two, and it can miss a lower one, above all in a glass. After one round, a harder search put some charge over 0.1 eV lower in r²SCAN in 18 of 70 random defects, by 0.55 eV on average (19% of those formation energies) and up to 1.3. After two, a third round did so in 8 of 50 others, by 0.47 eV on average (23% of those formation energies) and up to 1.0. A state with fewer than two unpaired electrons had our DFT code's light search for lower electronic states, and its standard one lowered none of 180 such states. In 139 defects, VASP's r²SCAN levels on the same structures differed by 0.02 eV on average (0.8% of the first layer's HSE06 gap). In 73 cases drawn at random, a wider search from another seed found a passivated form over 0.1 eV lower in r²SCAN for 21, by up to 3.44 eV (74% of its binding energy). In 69 cases, VASP's r²SCAN binding energy on the same structures differed by 0.03 eV on average (0.5%).", "notes": ["The stack was built round an H atom at this site, so a larger passivant may have less room than one that was there as the insulator grew.", "In each charge the search preferred forms in which the passivant stays as a cap on that atom. One with other bonds can be lower.", "Bare: The defect may have further levels in its own layer's wider gap, since a charge whose orbital lies in the bands of Si can't be kept on it here.", "Bare: At a level outside the gap of Si, one of the two charges would in time give its carrier to those bands. It stays at the defect here, since this thin cell's gap is wider or its own atoms hold it.", "With the passivant: No other charge was run, as no form had an orbital at the defect that could take one in that range. This cell can't show a shallow level.", "With the passivant: The defect may have further levels in its own layer's wider gap, since a charge whose orbital lies in the bands of Si can't be kept on it here."], "conventions": "Edges, levels and orbitals count from each functional's own valence edge of Si, where that layer comes nearest to the bare defect. A built-in field makes that edge vary with depth, which moves any energy that changes the charge. A binding energy is what it takes to remove the passivant, and a reaction energy is negative where passivation gives energy off. An energy at an edge or at mid-gap has the Fermi level there in Si, and each defect in its lowest held charge. Atoms keep their numbers in the clean stack, added ones follow those, and z runs across the layers. Each near atom is at its periodic image nearest the defect, so a bond may cross the cell's edge. An IAO charge is an atom's charge in our DFT code's intrinsic atomic orbitals.", "band_edges_eV": {"HSE06": {"Si": {"valence": 0.0, "conduction": 1.13}, "amorphous SiO₂": {"valence": -3.65, "conduction": 3.82}}, "HISS": {"Si": {"valence": 0.0, "conduction": 1.41}, "amorphous SiO₂": {"valence": -4.15, "conduction": 4.39}}, "TASK": {"Si": {"valence": 0.0, "conduction": 1.0}, "amorphous SiO₂": {"valence": -3.45, "conduction": 5.05}}, "r²SCAN": {"Si": {"valence": 0.0, "conduction": 0.76}, "amorphous SiO₂": {"valence": -3.07, "conduction": 3.3}}, "G₀W₀ from HSE06, in the bulk crystal, on HSE06's scale, with no like correction to the defect's levels": {"known_error": "G₀W₀'s edges aren't shown to be better than the hybrids'. It has no vertex terms or vibrations, its gap of Si is 1.41 eV, or 26% over the 1.12 measured at room temperature, and a start from r²SCAN made seven crystals' gaps 6 to 15% narrower.", "Si": {"valence": -0.55, "conduction": 0.86}}}, "binding_energy_eV": {"against a free OH radical": {"with both in charge 0": {"HSE06": 6.12, "HISS": 6.25, "r²SCAN": 6.17}, "at the valence edge": {"HSE06": 5.87, "HISS": 5.82, "r²SCAN": 6.17}, "at mid-gap": {"HSE06": 6.12, "HISS": 6.25, "r²SCAN": 6.17}, "at the conduction edge": {"HSE06": 6.12, "HISS": 6.25, "r²SCAN": 6.17}}}, "reaction_energy_at_mid-gap_eV": {"exchanging atoms with O₂ molecules and H₂ molecules": {"HSE06": -5.73, "HISS": -6.02, "r²SCAN": -5.72}, "from H₂O, giving off 1/2 H₂": {"HSE06": -3.12, "HISS": -3.26, "r²SCAN": -3.24}}, "effect on the gap of Si": {"bare, it has a deep level in the gap; with the passivant, it is neutral across the gap": ["HSE06", "HISS"], "bare, it is neutral across the gap; with the passivant, it is neutral across the gap": ["r²SCAN"]}, "lowest_held_charges_as_the_Fermi_level_rises_through_that_gap": {"bare": {"HSE06": ["+1", "0"], "HISS": ["+1", "0"], "TASK": ["0"], "r²SCAN": ["0"]}, "passivated": {"HSE06": ["0"], "HISS": ["0"], "r²SCAN": ["0"]}}, "charge_transition_levels_eV": {"bare": {"+1/0": {"HSE06": 0.26, "HISS": 0.43, "TASK": -0.47, "r²SCAN": -0.15}, "0/−1": {"HSE06": 1.52, "HISS": 1.89, "TASK": 1.5, "r²SCAN": 1.3}}, "passivated": "No deep level was found."}, "agreement_of_the_functionals": {"spread_of_the_binding_energy_at_mid-gap": "0.13 eV, or 2% of HSE06's binding energy", "all_give_the_reaction_with_the_elements_one_sign": true, "all_give_one_effect_on_the_gap": false}, "bare_at_mid-gap_in_HSE06": [{"charge": "0", "net_spin_moment_mu_B": 1, "atoms": [{"atom": "Si138", "bonds_angstrom": {"O241": 1.62, "O177": 1.626, "O176": 1.65}, "bond_angles_degrees": [107.8, 108.0, 110.8], "iao_charge": 1.4, "iao_charge_in_the_clean_stack": 1.56}], "largest_move_of_a_host_atom_angstrom": {"within 5 Å": 0.02, "beyond": 0.01}, "hirshfeld_spins": {"Si138": 0.72}, "hyperfine_couplings_MHz": [{"atom": "Si138", "isotope": "Si-29", "isotropic": -1276.7, "principal_values": [-1395.9, -1217.4, -1216.9]}, {"atom": "O241", "isotope": "O-17", "isotropic": -103.3, "principal_values": [-119.1, -96.1, -94.8]}, {"atom": "O177", "isotope": "O-17", "isotropic": -98.4, "principal_values": [-112.1, -92.1, -91.0]}, {"atom": "O176", "isotope": "O-17", "isotropic": -78.4, "principal_values": [-100.7, -67.8, -66.8]}], "localised_orbitals": [{"eV": -0.97, "spin": "up", "filling": 1.0, "share_on_the_near_atoms": 0.77, "largest_shares": {"Si138": 0.51, "O176": 0.08}}], "included_correction_for_periodic_images_eV": 0.0}], "passivated_in_HSE06": [{"charge": "0", "net_spin_moment_mu_B": 0, "atoms": [{"atom": "O259", "bonds_angstrom": {"H260": 0.961, "Si138": 1.621}, "bond_angles_degrees": [118.1], "iao_charge": -0.85}, {"atom": "H260", "bonds_angstrom": {"O259": 0.961}, "iao_charge": 0.42}, {"atom": "Si138", "bonds_angstrom": {"O241": 1.601, "O177": 1.617, "O259": 1.621, "O176": 1.634}, "bond_angles_degrees": [105.2, 107.9, 107.9, 110.6, 111.9, 113.3], "iao_charge": 1.83, "iao_charge_in_the_clean_stack": 1.56}], "new_bonds_angstrom": {"Si138–O259": 1.62, "O259–H260": 0.96}, "largest_move_of_a_host_atom_angstrom": {"within 5 Å": 1.21, "beyond": 0.08}, "included_correction_for_periodic_images_eV": 0.0, "near_atoms_angstrom": {"O259": [-0.35, -0.31, 0.12], "H260": [-0.74, 0.02, -0.69], "Si138": [1.09, 0.29, 0.57], "O176": [1.87, 0.93, -0.71], "O177": [0.94, 1.45, 1.69], "H141": [-0.64, -2.17, 0.88], "O241": [1.86, -0.94, 1.24], "O256": [-1.08, 1.77, -2.25], "O182": [-0.08, -0.3, -3.2], "O140": [-0.62, -3.02, 1.35], "O247": [-1.61, 3.06, -0.07], "Si148": [2.2, 2.42, -1.31], "Si166": [-0.8, 3.16, -1.47], "O207": [0.81, 3.29, -1.28], "O183": [0.69, -2.69, -2.38], "Si123": [-0.61, 1.17, -3.7], "Si157": [1.93, 2.22, 2.7], "Si167": [2.86, -1.85, 2.11], "Si122": [0.45, -1.76, -3.71], "O232": [3.24, 3.18, -0.32], "O208": [3.45, 2.15, 2.13]}}], "hydrogen's_vibrations_in_r²SCAN": {"charge": "0", "stretches_with_only_that_bond's_atoms_moving_per_cm": [{"bond": "O259–H260", "length_angstrom": 0.963, "with_H": {"harmonic": 3786, "anharmonic_fundamental": 3610}, "with_D": {"harmonic": 2756, "anharmonic_fundamental": 2663}}]}, "higher_forms_with_the_passivant": {"charge 0": {"r²SCAN": [{"eV_higher": 0.11, "net_spin_moment_mu_B": 0, "new_bonds_angstrom": {"Si138–O259": 1.6, "O259–H260": 0.97}}]}}, "run_times": ["r²SCAN relaxation in our DFT code, 10 runs (257 to 259 atoms): 66 to 279 s each on 16 vCPUs (AMD EPYC, Intel Xeon).", "search of the defect's forms with the learned potential PET-MAD, 3 runs (257 to 259 atoms): 223 to 552 s each on 16 vCPUs (AMD EPYC, Intel Xeon).", "r²SCAN single point with a search for lower states in our DFT code, 5 runs (257 to 259 atoms): 104 to 258 s each on 16 vCPUs (AMD EPYC, AMD EPYC 9755).", "r²SCAN rough single points on the proposed forms in our DFT code, 4 runs (257 to 259 atoms): 17 to 226 s each on 16 vCPUs (AMD EPYC, Intel Xeon, Intel Xeon 6975P-C).", "HSE06 relaxation in our DFT code (258 atoms): 20 s on one H100.", "HSE06 single point with a search for lower states in our DFT code, 4 runs (257 to 258 atoms): 34 to 40 s each on one H200.", "HSE06 relaxation in our DFT code, 3 runs (257 atoms): 20 to 23 s each on one H200.", "HISS single point with a search for lower states in our DFT code, 4 runs (257 to 258 atoms): 52 to 60 s each on one H200.", "TASK single point with a search for lower states in our DFT code, 2 runs (257 atoms): 14 to 22 s each on one H200.", "TASK single point with a search for lower states in our DFT code, 2 runs (257 to 258 atoms): 103 to 149 s each on 16 vCPUs (AMD EPYC).", "relaxations with a learned potential, and not DFT, 2 runs (259 atoms): 7 to 15 s each on one shared H100.", "r²SCAN relaxation in our DFT code (259 atoms): 18 s on one H100.", "HSE06 relaxation in our DFT code (259 atoms): 613 s on 16 vCPUs (Intel Xeon).", "HSE06 single point with a search for lower states in our DFT code (259 atoms): 34 s on one H100.", "HISS single point with a search for lower states in our DFT code (259 atoms): 50 s on one H100.", "r²SCAN displacements of hydrogen in our DFT code (259 atoms): 657 s on 16 vCPUs (Intel Xeon)."]}